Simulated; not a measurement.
{"formula": "Er3Ni6Al2", "space_group": "Im-3m", "property": "Bader charges", "method": {"name": "r²SCAN, with Bader's analysis of the density", "program": "our DFT code", "known_error": "In our tests on ten compounds of lanthanides with 4f in the core, our DFT code's charge on the lanthanide was 0.03 to 0.08 e higher than VASP's, and no other element's differed by more."}, "notes": ["A Bader charge is not an oxidation state: in a salt it's usually smaller, and in an alloy it also counts how the atoms share the space.", "Our own script averages the atoms' charges, and gives any maximum of the density on a bond between two like atoms of a non-metal or metalloid to those atoms.", "Electrons between the atoms, as in an electride, count as an atom's unless the density has a maximum there.", "The remaining notes are on the crystal's structure and ground state.", "Er is calculated as trivalent, with its 4f electrons held in the core, so their moment and levels are left out. Its PAW file is pslibrary's, regenerated with an added f projector that was set by agreement with VASP."], "values": {"mean_charges_e": {"Er": 1.32, "Ni": -1.07, "Al": 1.21}, "mean_basin_volumes_Å3": {"Er": 17.3, "Ni": 16.2, "Al": 10.7}}, "structure": {"cell": {"a": 8.799}, "sites": [["Er", "12e", 0.2942, 0, 0], ["Ni", "24h", 0, 0.3344, 0.3344], ["Al", "8c", 0.25, 0.25, 0.25]], "relaxed_in": "r²SCAN", "starting_structure": "a calculated one from the Materials Project"}, "ground_state": {"method": "r²SCAN", "program": "our DFT code", "energy_above_hull_meV_per_atom": 0, "magnetic_order_without_4f_moments": "none"}, "run_times": {"this_property": ["Our DFT code, r²SCAN single point with Bader charges (22 atoms, 7×7×7 k-mesh): 62 s on 4 vCPUs (AMD EPYC)."]}}